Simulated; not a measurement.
{"film": "amorphous Al₂SiO₅", "guest": "Nb", "method": "Plane-wave PAW DFT in our DFT code, at Γ, in fixed periodic cells with one added atom of the guest. Many starts were proposed by a learned potential, and r²SCAN found every structure here, with a cutoff of 330 eV, coarse grids and a held total spin. Energies are single points at those structures, with a free spin and the program's search for lower electronic states, in r²SCAN, r²SCAN+rVV10 and PBEsol at 570 eV, and in HSE06 and DD-PBE0 at 510 eV. (The cutoffs are smooth, and the program's warnings quote their upper ends, 10% higher.) Another method may prefer another site, spin or path than r²SCAN's. DD-PBE0 is PBE0 with 1/ε∞ of exact exchange, here 0.39. A full shell with a wide gap was tested for a magnetic state only in r²SCAN. There is no spin–orbit coupling, and no thermal or zero-point term. A cell's highest filled and lowest empty Kohn–Sham levels are given where they lie at the guest, shifted for its images, which can put them outside the gap.", "cells": "The film is modelled by 6 periodic cells, with no surface, which were chosen from 8 for a low energy, a wide gap and few dangling bonds. First the learned potential PET-MAD-S 1.6 quenched them from the melt at a median rate of about 70 K/ps, with springs to keep hot anions from pairing. r²SCAN, in an earlier build of our DFT code, then aged each by keeping whichever of over 100 local disturbances lowered it, and r²SCAN+rVV10 relaxed it to zero stress. This record uses 2 of them.", "check_against_measurements": "We found no measured energy of solution or charge level to check these against. Ten ions' bonds in silica, two silicate glasses and As₂Se₃ were a mean of 3.7% from those in X-ray absorption, and mostly too long, which missed our mark of 3%. The measured ions have compensating charges nearby, which these lack, and six are in a glass of another composition.", "known_errors": "Cells scatter by a median 0.14 eV, and in 10 trials another seed's first search moved the stablest energy by a mean of 0.15 eV (each about 6% of a typical one), and at worst by 0.65 eV. In cells four times as large, 9 energies at charge +1 moved by a mean of 0.02 eV (about 1%), 16 at +2 by 0.10 eV (2%), and 10 at higher charges by 0.25 eV (5%), and at worst by 0.53 eV. About a tenth of charged sites have a potential that is centred away from the guest, and can be further off. VASP's r²SCAN, at the same structures, differed from 21 energies of solution by a mean of 0.04 eV (1.5%). A search twice as hard found a site over 0.1 eV lower for 16 of 81 charges, and ended that much higher for 3. Real films have rarer and deeper sites, and other defects, than a few small cells do, and their density may differ.", "film_alone": {"atoms_in_a_cell": {"Al": 28, "O": 70, "Si": 14}, "density_g_per_cm3": 2.85, "r²SCAN_permittivity_at_Γ_as_a_median_of_three_cells": {"static": 6.53, "optical": 2.55}, "gap_at_Γ_eV": {"r²SCAN": 4.64, "r²SCAN+rVV10": 4.55, "PBEsol": 3.92, "HSE06": 5.75, "DD-PBE0": 7.94}}, "definitions": "An energy of solution is that of moving one atom from its own crystal (bcc Nb, relaxed in each semilocal method on a dense mesh), or from the vacuum, to the lowest site found in a cell. Any electrons go to or from the middle of that method's gap. A real contact sets another Fermi level, and each eV higher adds the charge × 1 eV, so a negative energy needn't mean that the metal dissolves. A charge is the whole cell's, and needn't be the guest's oxidation state. Its images are corrected by Kumagai and Oba's scheme. Charges from 0 to +3 were tried. A learned potential relaxed over 100 starts in a cell, in its voids and its bonds, and at each charge r²SCAN relaxed the lowest few and some others. In cell 1 r²SCAN also started from low sites found there for Mo, W and Ta. In cell 2 r²SCAN also started from low sites found there for Mg, Ir, Ca and Ta. The guest replaces no atom, so a slow reaction with the film could end lower. A charge has values only if r²SCAN leaves no loose electron, hole or spin in the film in at least half of the cells, though the film's own bonds may take up or give a pair of electrons. A level under 0 or over the gap lies in a band. Two of the film's atoms count as bonded up to 0.33 Å over their covalent radii's sum, unless both are Si, Ge, B or P and they share two or more N, O or C neighbours. A bond is listed as broken or made only if their distance also changes by over 0.5 Å, and a metal's contacts with metals, Si or Ge aren't listed.", "stablest_charge_at_mid-gap": {"r²SCAN+rVV10": "+3", "PBEsol": "+3", "HSE06": "+3", "DD-PBE0": "+3"}, "references'_moments_μB": {"the_free_atom": 5.0}, "mean_charge_levels_over_the_valence_edge_eV": {"r²SCAN": {"+3/+2": 2.32, "+2/+1": 2.79, "+1/0": 3.17}, "r²SCAN+rVV10": {"+3/+2": 2.3, "+2/+1": 2.73, "+1/0": 3.17}, "PBEsol": {"+3/+1": 2.1, "+1/0": 2.94}, "HSE06": {"+3/+2": 3.22, "+2/+1": 3.76, "+1/0": 4.0}, "DD-PBE0": {"+3/+2": 4.49, "+2/0": 5.36}}, "methods_agree_on": {"the_stablest_charge": false, "the_sign_from_its_crystal": true, "the_sign_from_the_free_atom": true}, "by_charge": {"0": {"mean_from_its_crystal_eV": {"r²SCAN+rVV10": 2.6, "PBEsol": 3.01}, "mean_from_the_free_atom_eV": {"r²SCAN": -3.63, "r²SCAN+rVV10": -4.16, "PBEsol": -4.7, "HSE06": -3.2, "DD-PBE0": -2.92}, "r²SCAN_lowest_sites": {"cell 1": {"film's_bonds_changed": {"broken": {"Al–O": 2, "Si–O": 1}, "made": {"Al–O": 3}}, "neighbours_Å": "O 2.28, O 2.29, O 2.38, O 2.42, O 2.44, Si 2.66, O 2.90", "guest's_Bader_charge_e": 1.38, "cell's_moment_μB": 3.0, "guest's_Hirshfeld_moment_μB": 2.31, "highest_filled_level": {"over_the_film's_valence_edge_eV": 2.67, "share_on_the_guest": 0.7}, "atoms_within_3.6_Å_of_the_guest_xyz": "O -0.42 -1.08 -1.96; O 0.99 1.98 -0.59; O 1.33 1.11 1.63; O 2.18 -0.60 -0.85; O -1.31 -2.04 0.26; Si -2.56 0.61 0.42; O 1.13 -2.67 0.14; Si -1.15 -2.36 -1.31; Si 2.06 2.21 0.65; O -0.99 1.60 -2.49; Al 0.09 1.42 2.82; Al -0.32 2.90 -1.29; Al 0.08 0.12 -3.19; Si 2.57 -1.93 0.00; O -0.82 -0.04 3.17; O 1.54 1.06 -2.96; Al 2.99 0.74 -1.70"}, "cell 2": {"film's_bonds_changed": {"broken": {"Al–O": 4, "Si–O": 1}, "made": {"Al–O": 6}}, "neighbours_Å": "O 2.11, O 2.24, O 2.27, O 2.46, Si 2.56", "guest's_Bader_charge_e": 1.37, "cell's_moment_μB": 3.0, "guest's_Hirshfeld_moment_μB": 2.3, "highest_filled_level": {"over_the_film's_valence_edge_eV": 3.38, "share_on_the_guest": 0.68}}}}, "+1": {"mean_from_its_crystal_eV": {"r²SCAN": 1.93, "r²SCAN+rVV10": 1.71, "PBEsol": 2.03}, "mean_from_the_free_atom_eV": {"r²SCAN": -4.49, "r²SCAN+rVV10": -5.05, "PBEsol": -5.68, "HSE06": -4.33, "DD-PBE0": -4.22}, "r²SCAN_lowest_sites": {"cell 1": {"from_its_crystal_eV": 2.0, "charge_correction_in_that_eV": 0.31, "film's_bonds_changed": {"broken": {"Al–O": 3, "Si–O": 1}, "made": {"Al–O": 3}}, "neighbours_Å": "O 2.24, O 2.24, O 2.24, O 2.31, O 2.36, O 2.39, Si 2.68", "guest's_Bader_charge_e": 1.78, "cell's_moment_μB": 2.0, "guest's_Hirshfeld_moment_μB": 1.63, "highest_filled_level": {"over_the_film's_valence_edge_eV": 1.86, "share_on_the_guest": 0.74}, "lowest_empty_level": {"over_the_film's_valence_edge_eV": 3.86, "share_on_the_guest": 0.65}}, "cell 2": {"charge_correction_in_that_eV": 0.33, "film's_bonds_changed": {"broken": {"Al–O": 4, "Si–O": 1}, "made": {"Al–O": 7}}, "neighbours_Å": "O 2.00, O 2.11, O 2.23, O 2.40, Si 2.64", "guest's_Bader_charge_e": 1.78, "cell's_moment_μB": 2.0, "guest's_Hirshfeld_moment_μB": 1.64, "highest_filled_level": {"over_the_film's_valence_edge_eV": 1.72, "share_on_the_guest": 0.72}, "lowest_empty_level": {"over_the_film's_valence_edge_eV": 2.98, "share_on_the_guest": 0.68}}}}, "+3": {"mean_from_its_crystal_eV": {"r²SCAN": 1.47, "r²SCAN+rVV10": 1.22, "PBEsol": 1.75}, "mean_from_the_free_atom_eV": {"r²SCAN": -4.95, "r²SCAN+rVV10": -5.54, "PBEsol": -5.95, "HSE06": -5.56, "DD-PBE0": -6.23}, "r²SCAN_lowest_sites": {"cell 1": {"from_its_crystal_eV": 0.77, "charge_correction_in_that_eV": 1.51, "film's_bonds_changed": {"broken": {"Al–O": 7}, "made": {"Al–O": 4, "Si–O": 1}}, "neighbours_Å": "O 2.06, O 2.14, O 2.16, O 2.20, O 2.29", "guest's_Bader_charge_e": 2.06, "cell's_moment_μB": 2.0, "guest's_Hirshfeld_moment_μB": 1.66, "highest_filled_level": {"over_the_film's_valence_edge_eV": 1.05, "share_on_the_guest": 0.74}, "lowest_empty_level": {"over_the_film's_valence_edge_eV": 2.46, "share_on_the_guest": 0.73}}, "cell 2": {"charge_correction_in_that_eV": 2.43, "film's_bonds_changed": {"broken": {"Al–O": 4, "Si–O": 1}, "made": {"Al–O": 1, "Si–O": 1}}, "neighbours_Å": "O 2.09, O 2.16, O 2.18, O 2.21, O 2.25, O 2.32", "guest's_Bader_charge_e": 2.08, "cell's_moment_μB": 2.0, "guest's_Hirshfeld_moment_μB": 1.63, "highest_filled_level": {"over_the_film's_valence_edge_eV": 0.06, "share_on_the_guest": 0.73}, "lowest_empty_level": {"over_the_film's_valence_edge_eV": 1.67, "share_on_the_guest": 0.7}}}}}, "doubts": ["The cells are too small for a higher charge, which may be stabler."], "run_times": ["the guest's starting places, by geometry alone, 2 runs: 7 to 11 s each on 4 vCPUs (AMD EPYC 9755).", "relaxations with a learned potential, and not DFT, 16 runs (113 atoms): 6 to 17 s each on one shared H100.", "relaxations at each charge, in r²SCAN at the searches' cutoff, in our DFT code, 2 runs (113 atoms): 219 to 254 s each on one H100.", "relaxations at each charge, in r²SCAN at the searches' cutoff, in our DFT code, 11 runs (113 atoms): 543 to 1,792 s each on 4 vCPUs (AMD EPYC 9755).", "relaxations of the film with the guest taken out, in r²SCAN at the searches' cutoff, in our DFT code, 7 runs (112 atoms): 118 to 844 s each on 4 vCPUs (AMD EPYC 9755).", "single points in r²SCAN, with the search for lower states, in our DFT code, 7 runs (112 atoms): 42 to 137 s each on 8 vCPUs (AMD EPYC 9755).", "single points in r²SCAN, then r²SCAN+rVV10, then PBEsol, with the search for lower states, in our DFT code, 10 runs (112 to 113 atoms): 40 to 426 s each on 8 vCPUs (AMD EPYC, AMD EPYC 9755).", "single points in HSE06, then DD-PBE0, with the search for lower states, in our DFT code, 2 runs (112 atoms): 13 to 15 s each on one H200.", "single points in HSE06, then DD-PBE0, with the search for lower states, in our DFT code, 8 runs (113 atoms): 29 to 52 s each on one H100.", "the free atom in r²SCAN, in our DFT code (1 atoms): 62 s on 8 vCPUs (AMD EPYC).", "the free atom in r²SCAN+rVV10, in our DFT code (1 atoms): 88 s on 8 vCPUs (AMD EPYC).", "the free atom in PBEsol, in our DFT code (1 atoms): 135 s on 8 vCPUs (AMD EPYC).", "the free atom in HSE06, in our DFT code (1 atoms): 79 s on 8 vCPUs (AMD EPYC).", "the free atom in DD-PBE0, in our DFT code (1 atoms): 150 s on 8 vCPUs (AMD EPYC 9755).", "the guest's own crystal, relaxed in r²SCAN, in our DFT code (1 atoms): 11 s on 8 vCPUs (AMD EPYC).", "the guest's own crystal, relaxed in r²SCAN+rVV10, in our DFT code (1 atoms): 13 s on 8 vCPUs (AMD EPYC).", "the guest's own crystal, relaxed in PBEsol, in our DFT code (1 atoms): 10 s on 8 vCPUs (AMD EPYC)."]}